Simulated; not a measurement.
{"formula": "K2YHfS4", "space_group": "P2/m", "property": "relaxed structure and formation energy", "method": {"name": "r²SCAN", "program": "dft", "known_error": "On compounds other than oxides and halides in our tests, it missed measured formation enthalpies by 0.06 eV per atom and volumes by 1.6% on average. Its competing phases and elements may have used any of our builds. Put on one zero, their energies agreed within 0.13 meV per atom in nine of ten, but about one magnetic run in fifty ended in another state."}, "notes": ["A learned potential took the relaxation's first steps, and DFT finished it. No distortion of lower symmetry was looked for, except any that an order of spins or orbitals brings, so the crystal may be unstable against one.", "The values with spin–orbit coupling rest on a further run, with no atom moved. All the others leave it out.", "The hull is built from a list of measured and predicted phases of these elements, in the same method. Most of those were relaxed by a learned potential and then loosely by DFT, which in a few left the potential's cell as it was.", "In our tests the cohesive energies of 22 transition metals missed by 0.4 eV per atom on average, and a compound carries its elements' errors in proportion.", "The states at the Fermi level are averaged over about 0.1 eV.", "A label such as K1 counts that element's sites, in the structure's order.", "Our list of phases has no other structure of this formula, so none was compared."], "structure": {"cell": {"a": 6.737, "b": 3.858, "c": 7.664, "beta": 106.79}, "sites": [["K", "1a", 0, 0, 0], ["K", "1e", 0.5, 0.5, 0], ["Y", "1f", 0, 0.5, 0.5], ["Hf", "1g", 0.5, 0, 0.5], ["S", "2m", 0.2503, 0, 0.7032], ["S", "2n", 0.2807, 0.5, 0.3018]], "relaxed_in": "r²SCAN", "before_relaxation": {"source": "a calculated one from the Alexandria database", "space_group": "P2/m", "cell": {"a": 6.758, "b": 3.869, "c": 7.717, "beta": 106.7}, "sites": [["K", "1a", 0, 0, 0], ["K", "1e", 0.5, 0.5, 0], ["Y", "1f", 0, 0.5, 0.5], ["Hf", "1g", 0.5, 0, 0.5], ["S", "2m", 0.2501, 0, 0.7029], ["S", "2n", 0.2822, 0.5, 0.3029]]}}, "values": {"formation_energy_eV_per_atom": -1.911, "energy_above_hull_meV_per_atom": 41, "cohesive_energy_eV_per_atom": 4.91, "band_gap_eV": 0.0, "states_at_fermi_level_per_eV_per_atom": 0.31, "unenhanced_sommerfeld_coefficient_mJ_per_K2_per_mol_of_atoms": 0.73, "density_g_per_cm3": 4.13, "volume_Å3_per_atom": 23.84, "magnetic_order": "none", "formation_energy_with_spin_orbit_eV_per_atom": -1.909, "band_gap_with_spin_orbit_eV": 0.0, "states_at_fermi_level_with_spin_orbit_per_eV_per_atom": 0.31, "dimensions_of_bonding": 3, "is_polar": false, "nearest_neighbours_Å": {"Hf–S": 2.6, "Y–S": 2.73, "K–S": 3.08}, "neighbours": {"K1": "6 S (4 at 3.18 and 2 at 3.20 Å) [KS₆ octahedron, angles 75 to 105°]", "K2": "6 S at 3.08 Å", "Y": "6 S (4 at 2.73 and 2 at 2.75 Å) [YS₆ octahedron, angles 85 to 95°]", "Hf": "6 S (2 at 2.60 and 4 at 2.63 Å) [HfS₆ octahedron, angles 86 to 94°]", "S1": "1 Hf at 2.60 Å, 2 Y at 2.73 Å and 3 K (2 at 3.08 and 1 at 3.20 Å)", "S2": "2 Hf at 2.63 Å, 1 Y at 2.75 Å and 3 K (1 at 3.08 and 2 at 3.18 Å)"}, "shortest_distances_of_other_pairs_Å": {"K–K": 3.86, "Y–Y": 3.86, "Hf–Hf": 3.86, "Y–Hf": 3.88}, "lowest_mixture_of_other_formulas": [{"formula": "KYS2", "space_group": "R-3m", "share_of_atoms": 0.5, "formation_energy_eV_per_atom": -2.189, "structure_is_from": "the Materials Project"}, {"formula": "K2HfS3", "space_group": "P6_3/mcm", "share_of_atoms": 0.375, "formation_energy_eV_per_atom": -1.723, "structure_is_by_analogy": true}, {"formula": "HfS", "space_group": "P-6m2", "share_of_atoms": 0.125, "formation_energy_eV_per_atom": -1.689, "structure_is_from": "the Materials Project"}], "energy_above_that_mixture_meV_per_atom": 41}, "notes_on_the_results": {"notes": ["Through its 6 S, Y shares edges with 2 Y and 4 Hf. Through its 6 S, Hf shares edges with 4 Y and 2 Hf. That count leaves out K.", "The formation energy is relative to bcc K, hcp Y (ferromagnetic in r²SCAN, unlike the real metal; the moments lower that metal by about 40 meV per Y atom), hcp Hf and orthorhombic S₈.", "No lower state came from starting with parallel or opposed spins."]}, "run_times": {"relaxation_and_ground_state": ["The learned potential PET-MAD, first guess at the structure, which DFT may not use (8 atoms): 11 s on 4 vCPUs (Intel Xeon).", "r²SCAN single point, 9 runs (8 atoms): from 9 s (192 k-points, light settings) to 29 s (168 k-points, spin-polarised, light settings) on 4 vCPUs (Intel Xeon), summing to 2.6 min.", "r²SCAN single point, 5 runs: from 13 s (16 atoms, 96 k-points, spin-polarised, light settings) to 31 s (16 atoms, 100 k-points, spin-polarised, light settings) on 16 vCPUs (Intel Xeon), summing to 1.7 min.", "r²SCAN relaxation (8 atoms, 200 k-points, 4 steps): 11 s on 16 vCPUs (Intel Xeon).", "r²SCAN single point with band energies (8 atoms, 240 k-points, bands at 327 k-points): 13 s on 16 vCPUs (Intel Xeon).", "r²SCAN single point with density of states (8 atoms, 96 k-points, 768-point k-mesh for the density of states): 9 s on 16 vCPUs (Intel Xeon).", "r²SCAN+SOC single point with density of states (8 atoms, 96 k-points, 768-point k-mesh for the density of states): 22 s on 16 vCPUs (AMD EPYC).", "Together these used 53 vCPU-minutes."]}}